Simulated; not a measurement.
{"formula": "ZrCoGa", "space_group": "P-62m", "property": "surface energy and work function", "of": {"face": "(1 1 -2 1)", "terminations": ["CoGa, with ZrGa2 at 0.50 Å beneath it as cut", "2 Co, with 2 Zr at 0.24 Å beneath it as cut"]}, "method": {"name": "r²SCAN on a slab", "program": "dft", "known_error": "In our r²SCAN tests on four faces of Fe and Ni, work functions were 0.25 to 1.0 eV too low, and Fe's mean surface energy matched measurement; other magnets' are untested."}, "notes": ["Those differ slightly, which adds to the error of any difference between the runs, and can by itself fail a check.", "The slab was started in the crystal's magnetic order, and no other was tried at the face.", "The surface stress is rough: in our test on one face of a metal, it went from 0.8 to 1.9 N/m with the mesh and the thickness.", "The moments are sizes, for each element's outermost atoms, however deep those lie. Each is within a sphere whose radius is about 0.4 of its atom's shortest bond, so a change in that bond at the face changes the value by that alone.", "The cut breaks 15.5 Zr–Ga (2.86 to 2.97 Å), 12.0 Zr–Co (2.70 to 2.80 Å), 8.6 Co–Ga (2.48 to 2.61 Å) and 5.2 Zr–Zr (3.28 Å) bonds per nm², for the two new faces together.", "The slab's two sides differ, so its energy and stress are their means, and any pair of numbers is in the order of the terminations.", "The slab is bare and stoichiometric. A learned potential (PET-OMat) chose its cut and starting positions, from which r²SCAN relaxed it, with its middle held. A reconstruction may have been missed, and no other thickness was tried.", "The remaining notes are on the crystal's structure and ground state.", "r²SCAN puts the magnetic metals Cr, Fe and Co too low in energy beside many of their compounds, so one that has been made can seem unstable, most of all where that element is among its competing phases.", "r²SCAN can give a metal moments that are too large, or that the real one lacks, and can choose the wrong order."], "caution": "The crystal's structure or ground state is in some doubt; see the notes after the results.", "structure": {"cell": {"a": 7.006, "c": 3.277}, "sites": [["Zr", "3f", 0.3998, 0, 0], ["Co", "1a", 0, 0, 0], ["Co", "2d", "1/3", "2/3", 0.5], ["Ga", "3g", 0.7348, 0, 0.5]], "relaxed_in": "r²SCAN", "starting_structure": "a calculated one from the Materials Project", "slab": {"atoms": 45, "thickness_A": 12.0, "surface_cell": {"a": 7.73, "b": 7.73, "gamma": 103.3}}}, "values": {"mean_surface_energy_J_per_m2": 1.9, "work_function_eV": [4.34, 3.96], "mean_tensile_surface_stress_averaged_over_directions_N_per_m": 1.6, "outer_atoms_move_out_from_slab_middle_A": [{"Co": -0.14, "Ga": -0.03}, {"Co": -0.21}], "moment_within_spheres_of_topmost_atoms_μB": [{"Co": 1.56}, {"Co": 1.15}], "their_moment_within_spheres_in_the_crystal_μB": [{"Co": 0.95}, {"Co": 0.97}]}, "ground_state": {"method": "r²SCAN", "program": "dft", "energy_above_hull_meV_per_atom": 5, "magnetic_order": "ferrimagnetic", "kind_of_order_is_decided_in_this_method": false}, "notes_on_the_results": {"notes": ["The remaining notes are on the crystal's structure and ground state.", "The magnetic order is undecided, since most of the net moment is that of Co spins, alone or in chains or layers, on which the other spins' couplings largely cancel, and no order was obtained that differs only in that these alternate."]}, "run_times": {"this_property": ["The learned potential PET-OMat, first guess at the structure, which DFT may not use (9 atoms): 7 s on 4 vCPUs (Intel Xeon).", "The learned potential PET-OMat, screening and relaxations of candidate slabs, 3 runs (at most 96 atoms): from 48 s (1 face) to 2.7 min (10 faces) on 16 vCPUs, summing to 5.7 min.", "r²SCAN relaxation in a fixed cell (45 atoms, 25 k-points, spin-polarised, cell with vacuum, 8 steps): 11 min on 16 vCPUs (Intel Xeon 6975P-C).", "r²SCAN single point (45 atoms, 49 k-points, spin-polarised, cell with vacuum): 88 min on 16 vCPUs (Intel Xeon).", "r²SCAN single point (9 atoms, 1,615 k-points, spin-polarised): 15 min on 4 vCPUs (Intel Xeon Platinum 8488C).", "r²SCAN single point (9 atoms, 1,372 k-points, spin-polarised): 1.7 min on 16 vCPUs (AMD EPYC).", "r²SCAN relaxation in a fixed cell, 5 runs (spin-polarised, cell with vacuum): from 2.0 min (18 atoms, 66 k-points, 6 steps) to 13 min (72 atoms, 18 k-points, 8 steps) on 16 vCPUs (AMD EPYC), summing to 24 min.", "r²SCAN single point, 8 runs (spin-polarised): from 78 s (9 atoms, 1,496 k-points) to 14 min (72 atoms, 45 k-points, cell with vacuum) on 16 vCPUs (AMD EPYC), summing to 33 min.", "Together these used 44 vCPU-hours.", "These runs were for 6 cuts of its faces together."]}}